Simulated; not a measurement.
{"formula": "Pb2O3", "space_group": "R-3c", "property": "Bader charges", "method": {"name": "r²SCAN, with Bader's analysis of the density", "program": "our DFT code", "known_error": "In our tests on over 100 crystals, our DFT code's and VASP's mean charges of an element differed by 0.01 e in the median, and by about 0.3 e at most, in perchlorates, where our DFT code's match a calculation with all the electrons."}, "notes": ["Sites are numbered by element in the order of the structure's list, and are given only where an element's atoms differ by 0.05 e or more.", "A Bader charge is not an oxidation state: in a salt it's usually smaller, and in an alloy it also counts how the atoms share the space.", "Our own script averages the atoms' charges, and gives any maximum of the density on a bond between two like atoms of a non-metal or metalloid to those atoms.", "The values leave out spin–orbit coupling."], "caution": "The crystal's structure or ground state is in some doubt; see the notes after the results.", "structure": {"cell": {"a": 6.012, "c": 14.412}, "sites": [["Pb", "6a", 0, 0, 0.25], ["Pb", "6b", 0, 0, 0], ["O", "18e", 0.4133, 0, 0.25]], "relaxed_in": "r²SCAN", "starting_structure": "a calculated one from the Open Quantum Materials Database"}, "values": {"mean_charges_e": {"Pb": 1.78, "O": -1.18}, "charges_of_unlike_sites_e": {"Pb1": 1.41, "Pb2": 2.14}, "mean_basin_volumes_Å3": {"Pb": 17.2, "O": 13.6}}, "ground_state": {"method": "r²SCAN", "program": "our DFT code", "energy_above_hull_meV_per_atom": 77, "magnetic_order": "none"}, "notes_on_the_results": {"notes": ["The remaining notes are on the crystal's structure and ground state.", "Another structure of this formula, one from the Materials Project in space group P2_1/c, lies 69 meV per atom below the crystal.", "At its size, the gap in r²SCAN is typically 20 to 40% too narrow, by our tests, and can be under half the real one."]}, "run_times": {"this_property": ["Our DFT code, r²SCAN single point with Bader charges (10 atoms, 7×7×7 k-mesh): 9 s on 4 vCPUs (AMD EPYC)."]}}